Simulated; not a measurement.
{"formula": "ZnNiGe2O6", "space_group": "C2/c", "property": "relaxed structure and formation energy", "method": {"name": "r²SCAN+U (U = 2.4 eV on Ni)", "program": "dft", "known_error": "On oxides and halides with a U in our tests, it missed measured formation enthalpies by 0.03 eV per atom and volumes by 1% on average. Its competing phases and elements may have used any of our builds. Put on one zero, their energies agreed within 0.13 meV per atom in nine of ten, but about one magnetic run in fifty ended in another state."}, "notes": ["A learned potential took the relaxation's first steps, and DFT finished it. No distortion of lower symmetry was looked for, except any that an order of spins or orbitals brings, so the crystal may be unstable against one.", "The hull is built from a list of measured and predicted phases of these elements, in the same method. Most of those were relaxed by a learned potential and then loosely by DFT, which in a few left the potential's cell as it was.", "The energies of the metals with a U, and of O₂, F₂ and Cl₂, each have a shift that is fitted to measured formation enthalpies.", "A label such as O1 counts that element's sites, in the structure's order.", "The formation energy is relative to hcp Zn, Ni's fitted energy, diamond Ge and O₂'s fitted energy.", "Our list of phases has no other structure of this formula, so none was compared.", "The relaxed crystal is itself among the listed phases, one from the Materials Project.", "Its gap is called direct or indirect in the zone of the magnetic cell, which is twice as large as the crystal's primitive cell and folds its bands.", "In our tests on oxides of divalent Mn or Ni, the gap in r²SCAN with a U was mostly too narrow, by up to 1.8 eV.", "r²SCAN+U can choose the wrong magnetic order, or give one to a crystal that really has none."], "values": {"formation_energy_eV_per_atom": -1.746, "energy_above_hull_meV_per_atom": 46, "band_gap_eV": 2.59, "gap_is_direct": false, "least_direct_gap_eV": 2.63, "density_g_per_cm3": 5.54, "volume_Å3_per_atom": 10.96, "magnetic_order": "antiferromagnetic", "kind_of_order_is_decided_in_this_method": true, "net_moment_μB_per_formula_unit": 0.0, "dimensions_of_bonding": 3, "is_polar": false, "nearest_neighbours_Å": {"Ge–O": 1.72, "Zn–O": 1.99, "Ni–O": 2.05}, "neighbours": {"Zn": "6 O (2 at 1.99, 2 at 2.11 and 2 at 2.29 Å) [ZnO₆ octahedron, uneven bonds, angles 82 to 99°]", "Ni": "6 O (2 at 2.05, 2 at 2.06 and 2 at 2.12 Å) [NiO₆ octahedron, angles 82 to 96°]", "Ge": "4 O at 1.72 to 1.80 Å [GeO₄ tetrahedron, angles 105 to 119°]", "O1": "1 Ge at 1.75 Å, 2 Ni at 2.05 and 2.12 Å and 1 Zn at 2.11 Å", "O2": "1 Ge at 1.72 Å, 1 Zn at 1.99 Å and 1 Ni at 2.06 Å", "O3": "2 Ge at 1.79 and 1.80 Å (118° apart) and 1 Zn at 2.29 Å"}, "shortest_distances_of_other_pairs_Å": {"Zn–Ni": 3.02, "Ni–Ni": 3.06, "Ge–Ge": 3.08, "Zn–Ge": 3.27, "Ni–Ge": 3.36}, "lowest_mixture_of_other_formulas": [{"formula": "ZnNiGeO4", "space_group": "P4_122", "share_of_atoms": 0.7, "formation_energy_eV_per_atom": -1.739, "structure_is_from": "OQMD"}, {"formula": "GeO2", "space_group": "P4_2/mnm", "share_of_atoms": 0.3, "formation_energy_eV_per_atom": -1.917, "structure_is_from": "the Materials Project"}], "energy_above_that_mixture_meV_per_atom": 46}, "structure": {"cell": {"a": 9.676, "b": 8.964, "c": 5.169, "beta": 102.2}, "sites": [["Zn", "4e", 0, 0.2343, 0.25], ["Ni", "4e", 0, 0.5912, 0.25], ["Ge", "8f", 0.1994, 0.0938, 0.7846], ["O", "8f", 0.1159, 0.4119, 0.1317], ["O", "8f", 0.1172, 0.2458, 0.6161], ["O", "8f", 0.1396, 0.0678, 0.0873]], "relaxed_in": "r²SCAN+U (U = 2.4 eV on Ni)", "before_relaxation": {"source": "a calculated one from the Materials Project", "space_group": "C2/c", "cell": {"a": 9.84, "b": 9.125, "c": 5.256, "beta": 103.34}, "sites": [["Zn", "4e", 0, 0.2372, 0.25], ["Ni", "4e", 0, 0.5928, 0.25], ["Ge", "8f", 0.2004, 0.0929, 0.7792], ["O", "8f", 0.1148, 0.4131, 0.1325], ["O", "8f", 0.1172, 0.246, 0.6157], ["O", "8f", 0.1408, 0.0663, 0.0775]]}}, "notes_on_the_results": {"notes": ["Through its 6 O, Zn shares edges with 3 Ni, and corners with 8 Ge. Through its 6 O, Ni shares edges with 3 Zn and 2 Ni, and corners with 6 Ge. Through its 4 O, Ge shares corners with 4 Zn, 3 Ni and 2 Ge (Ge–O–Ge 118°).", "Occupations of the d shells' natural orbitals, out of 1 for each spin, with U = 2.4 eV on Ni: Ni, majority 1.00 × 3, 0.99 × 2 and minority 1.00 × 3, 0.13 × 2."]}, "run_times": {"relaxation_and_ground_state": ["The learned potential PET-OMat, first guess at the structure, which DFT may not use (20 atoms): 10 s on 4 vCPUs (AMD EPYC).", "r²SCAN+U single point, 7 runs (20 atoms): from 6 s (30 k-points, light settings) to 67 s (30 k-points, spin-polarised, light settings) on 4 vCPUs, summing to 2.6 min.", "r²SCAN+U single point, 11 runs (spin-polarised): from 5 s (40 atoms, 16 k-points, light settings) to 28 s (40 atoms, 96 k-points) on 16 vCPUs (AMD EPYC), summing to 1.8 min.", "r²SCAN+U relaxation (20 atoms, 48 k-points, spin-polarised, 6 steps): 15 s on 16 vCPUs (AMD EPYC).", "r²SCAN+U single point with band energies (40 atoms, 96 k-points, bands at 67 k-points, spin-polarised): 64 s on 16 vCPUs (AMD EPYC).", "r²SCAN+U single point with band energies (40 atoms, 96 k-points, bands at 26 k-points, spin-polarised): 89 s on 4 vCPUs (AMD EPYC 9R45).", "Together these used 67 vCPU-minutes."]}}